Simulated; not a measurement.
{"formula": "Y2ZrRh2", "space_group": "Immm", "property": "electric field gradients and quadrupole couplings", "method": {"name": "r²SCAN", "program": "dft", "known_error": "In our tests on 74 crystals, 83 quadrupole couplings of various elements lay typically 10% from the measured ones, and within 25% four times in five, though small ones can be far off."}, "notes": ["The gradients are for atoms at rest. Vzz is the tensor's principal value of largest size. A coupling is the size of eQVzz/h, for the isotope's tabulated quadrupole moment Q (Stone, IAEA, INDC(NDS)-0833, 2021)."], "caution": "Some of these results are doubtful; see the notes after them.", "values": {"sites": {"Y": {"Vzz_1e21_V_per_m2": 3.23, "asymmetry": 0.15}, "Zr": {"Vzz_1e21_V_per_m2": 9.35, "asymmetry": 0.91, "Vzz_axis": "along c", "isotope": "91Zr", "quadrupole_coupling_size_MHz": 39.8, "highest_NQR_line_MHz": 10.7}, "Rh": {"Vzz_1e21_V_per_m2": 9.66, "asymmetry": 0.11}}}, "structure": {"cell": {"a": 3.953, "b": 6.109, "c": 9.172}, "sites": [["Y", "4i", 0, 0, 0.3016], ["Zr", "2b", 0, 0.5, 0.5], ["Rh", "4g", 0, 0.2787, 0]], "relaxed_in": "r²SCAN", "starting_structure": "a calculated one from the Alexandria database"}, "ground_state": {"method": "r²SCAN", "program": "dft", "energy_above_hull_meV_per_atom": 37, "magnetic_order": "none"}, "notes_on_the_results": {"notes": ["At Y and Rh, a coarser mesh of k-points may change the gradient by up to a quarter, or by 0.04 × 10²¹ V/m² where it is small.", "Where the asymmetry is near 1, Vzz's sign and axis say little."]}, "run_times": {"this_property": ["r²SCAN single point with electric field gradients (5 atoms, 3,600 k-points): 13 s on 16 vCPUs (AMD EPYC).", "r²SCAN single point with electric field gradients (5 atoms, 1,728 k-points): 23 s on 4 vCPUs (AMD EPYC).", "Together these used 5.0 vCPU-minutes."]}}